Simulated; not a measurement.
{"formula": "Nb15MoO40F", "space_group": "C2", "property": "surface energy and band edges", "of": {"face": "(1 0 -1)", "termination": "O, with Nb (out of NbO) at 0.31 Å, O at 0.66 Å, O (out of NbO) at 0.85 Å, Nb (out of NbO) at 1.35 Å, O at 1.79 Å, O (out of NbO) at 1.96 Å, O at 2.05 Å, Nb (out of NbO) at 2.38 Å, O at 2.84 Å, O (out of NbO) at 2.98 Å, O at 3.08 Å and Nb at 3.45 Å beneath it as cut"}, "method": {"name": "r²SCAN on a slab, with HSE06 for the band edges that are marked so", "program": "dft", "known_error": "In our tests on ten faces, ionisation energies were on average 0.4 eV off in HSE06 and 0.8 in r²SCAN, and up to 1.1 and 1.7 too low (MgO), and seven faces' affinities 0.3 and 0.4 eV off on average, and up to 0.9 and 1.2; the surface energy is untested."}, "notes": ["The band edges are the crystal's own, and leave out the face's states in the gap.", "The cut isn't flat, but goes round some atoms.", "The cut breaks 15.7 Nb–O (2.14 to 2.29 Å) bonds per nm², for the two new faces together.", "The slab is bare and stoichiometric. A learned potential (PET-OMat) chose its cut and starting positions, from which r²SCAN relaxed it, with its middle held. A reconstruction may have been missed.", "The remaining notes are on the crystal's structure and ground state.", "The gap in r²SCAN is typically 20 to 30% too narrow, by our tests."], "caution": "Some of these results are doubtful; see the notes after them.", "structure": {"cell": {"a": 22.294, "b": 3.861, "c": 20.269, "beta": 114.35}, "sites": [["Nb", "2a", 0, 0, 0], ["Nb", "4c", 0.0051, 0.004, 0.2713], ["Nb", "4c", 0.0984, 0.5077, 0.6873], ["Nb", "4c", 0.13, 1.0041, 0.9217], ["Nb", "4c", 0.1355, 0.9523, 0.1935], ["Nb", "4c", 0.1403, 0.9916, 0.4652], ["Nb", "4c", 0.2288, 0.4969, 0.6109], ["Nb", "4c", 0.2349, 0.5021, 0.8834], ["Mo", "2b", 0, 0.2497, 0.5], ["O", "4c", 0.0117, 0.5027, 0.7174], ["O", "4c", 0.0187, 0.501, 0.5783], ["O", "4c", 0.0663, 1.0018, 0.8246], ["O", "4c", 0.0661, 0.9899, 0.0968], ["O", "4c", 0.0697, -0.0025, 0.2388], ["O", "4c", 0.0683, 1.005, 0.9628], ["O", "4c", 0.0708, 1.0021, 0.5128], ["O", "4c", 0.0711, 0.9989, 0.3762], ["O", "4c", 0.0733, 1.0035, 0.6859], ["O", "4c", 0.1376, 0.4866, 0.199], ["O", "4c", 0.1492, 0.5025, 0.9173], ["O", "4c", 0.1513, 0.4982, 0.4935], ["O", "4c", 0.1549, 0.502, 0.6414], ["O", "4c", 0.1578, 0.5026, 0.7801], ["O", "4c", 0.2043, 1.0021, 0.0218], ["O", "4c", 0.2063, -0.0043, 0.1589], ["O", "4c", 0.2079, 0.993, 0.2985], ["O", "4c", 0.2083, 1.001, 0.4354], ["O", "4c", 0.2112, 0.9984, 0.584], ["O", "4c", 0.2108, 1.0022, 0.8857], ["F", "2a", 0, 0.4992, 0]], "relaxed_in": "r²SCAN", "starting_structure": "a calculated one from the Materials Project", "slab": {"atoms": 171, "thickness_A": 26.7, "surface_cell": {"a": 3.86, "b": 23.14, "gamma": 90.0}}}, "values": {"surface_energy_J_per_m2": 0.88, "ionisation_energy_eV": 6.63, "electron_affinity_eV": 4.29, "ionisation_energy_hse06_eV": 7.31, "electron_affinity_hse06_eV": 4.0, "gap_at_face_eV": 1.57, "filled_surface_states_above_valence_top_eV": 0.78, "tensile_surface_stress_averaged_over_directions_N_per_m": 2.1, "outer_atoms_move_out_from_slab_middle_A": {"O": 0.23}}, "ground_state": {"method": "r²SCAN", "program": "dft", "energy_above_hull_meV_per_atom": 16, "magnetic_order": "none"}, "notes_on_the_results": {"notes": ["The surface energy isn't converged with thickness: a thinner slab gives 0.98 J/m².", "The surface stress isn't converged with thickness: a thinner slab gives 3.0 N/m."]}, "run_times": {"this_property": ["The learned potential PET-OMat, first guess at the structure, which DFT may not use (57 atoms): 21 s on 4 vCPUs (AMD EPYC).", "The learned potential PET-OMat, screening and relaxations of candidate slabs, 7 runs: from 8 s (at most 128 atoms) to 13 min (at most 200 atoms, 6 faces) on 16 vCPUs, summing to 47 min.", "r²SCAN single point, 21 runs: from 33 s (57 atoms, 30 k-points) to 18 min (171 atoms, 28 k-points, cell with vacuum) on 16 vCPUs, summing to 2.2 h.", "r²SCAN single point, 3 runs (228 atoms, 28 k-points, cell with vacuum): 15 to 23 min each on 32 vCPUs (Intel Xeon), summing to 59 min.", "r²SCAN relaxation in a fixed cell, 7 runs (cell with vacuum): from 2.1 min (114 atoms, 5 k-points, 9 steps) to 32 min (228 atoms, 10 k-points, 12 steps) on 16 vCPUs (Intel Xeon), summing to 93 min.", "r²SCAN single point with band energies, 2 runs: 16 s (57 atoms, 12 k-points, bands at 1 k-point) and 8.5 min (171 atoms, 6 k-points, bands at 15 k-points, cell with vacuum) on 16 vCPUs (Intel Xeon).", "HSE06 single point with band energies (57 atoms, 12 k-points, bands at 3 k-points): 2.1 min on 32 vCPUs (Intel Xeon).", "HSE06 single point (114 atoms, 4 k-points, cell with vacuum): 12 min on 16 vCPUs (Intel Xeon).", "Together these used 111 vCPU-hours.", "These runs were for 7 cuts of its faces together."]}}